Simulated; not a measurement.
{"formula": "Cu2HgGeTe2Se2", "space_group": "C2", "property": "point defect", "of": {"defect": "interstitial H"}, "method": {"name": "r²SCAN+rVV10 supercell at one k-point, searched from several starting structures in PBEsol, corrected for its size, and set against HSE06's band edges", "program": "VASP 6.6.1, with our DFT code for the band edges and the permittivity, and pydefect 0.10.1 for the correction", "known_error": "Hydrogen's levels were 0.07 eV from measured ones on average in eight semiconductors; formation energies were 0.5 eV off for Schottky and Frenkel pairs, nearly all in halides, and a like calculation of neutral oxygen vacancies was 0.8 eV off; those tests had no host whose gap r²SCAN closes."}, "notes": ["Charges from +1 to −1 were calculated, in a supercell of 48 atoms whose images lie 11.1 Å apart. There, at one mean-value k-point, away from Γ, VASP relaxed twelve defect structures with PBEsol, and then, with r²SCAN+rVV10, the best at each charge that the defect held. A relaxation stops, often at its first step in the second functional, once it is predicted to gain under 4 meV more in the first or 8 meV in the second, and that gain is counted. One that runs out of steps may have up to 50 meV left. The size correction (after Kumagai and Oba) uses a static permittivity of 16.2 to 19.0 by axis, from our DFT code's perturbation theory with r²SCAN. That functional gives this crystal next to no gap, so the permittivity is a rough one, from a coarse k-mesh that avoids the points of high symmetry.", "H₂ is taken as no richer than at 1000 K and 1 bar, and all else is at 0 K.", "The remaining notes are on the crystal's structure and ground state.", "r²SCAN+rVV10 puts Cu's and Ag's filled d levels too high, so such a compound's gap is typically 0.6 to 1.1 eV too narrow, and can close."], "caution": "Some of these results are doubtful; see the notes after them.", "structure": {"cell": {"a": 12.838, "b": 5.965, "c": 5.95, "beta": 116.75}, "sites": [["Cu", "4c", 0.2498, 0, 0.2773], ["Hg", "2a", 0, 0.5035, 0], ["Ge", "2b", 0, 0.0315, 0.5], ["Te", "4c", 0.1416, 0.7773, 0.8699], ["Se", "4c", 0.134, 0.2424, 0.3976]], "relaxed_in": "r²SCAN+rVV10", "starting_structure": "a calculated one from the Open Quantum Materials Database"}, "values": {"host_band_gap_eV": 0.42, "stable_charges": [1, 0], "transition_levels": [{"charges": "+1/0", "above_valence_band_eV": 0.42, "below_conduction_band_eV": 0.0, "kind": "shallow donor"}], "formation_energy_with_fermi_level_at_valence_band_top_eV": {"+1": 1.27, "0": 1.69, "-1": 2.53}, "formation_energy_with_fermi_level_in_mid_gap_eV": 1.48, "growth_for_these_energies": {"favours_the_defect": "most", "chemical_potentials_from_elements_at_0_K_eV": {"H": -0.71}, "in_equilibrium_with": ["H₂ gas at 1000 K and 1 bar"]}}, "ground_state": {"method": "r²SCAN+rVV10", "program": "our DFT code", "energy_above_hull_meV_per_atom": 20, "magnetic_order": "none"}, "notes_on_the_results": {"notes": ["Aligned by the mean electrostatic potential, HSE06's valence-band top lies 0.41 eV below r²SCAN+rVV10's, and its conduction-band bottom 0.01 eV above r²SCAN+rVV10's, whose gap is 0.01 eV with the supercell's settings. Since its bands meet or nearly do, r²SCAN+rVV10's edges needn't be the same states as HSE06's, so whatever rests on them is rough. Spin–orbit coupling is left out, and may narrow that gap by up to a few tenths of an eV. Unless it is said below, a deep level stays put while those edges move, so its depth changes by that edge's shift.", "The level (+1/0) is shallow: no deeper state of its electron was found by a search that began in PBEsol, and a hydrogen-like model with a calculated band mass of 0.095 free-electron masses binds it by under 0.01 eV. No negative state was found to be stable in the gap (though the crossing (+1/−1) lies only 0.21 eV inside the conduction band).", "At a charge of +1, it has 1 Se at 1.56 Å and 1 Cu at 1.86 Å.", "At a charge of −1 it or the atoms near it can rearrange, but the best such structure that was found misses being stable by 0.42 eV where it comes nearest: it has 1 Se at 1.52 Å, and one Se atom has moved 0.8 Å towards it.", "Only its likeliest places were calculated, so a lower one may have been missed. With so narrow a gap in r²SCAN the bands are far from parabolic, so the band mass is rough, and so is a shallow level's depth. Only the nearest neighbours are listed, so longer bonds may be left out."]}, "run_times": {"this_property": ["Our DFT code, r²SCAN single point (8 atoms, 48 k-points): 11 s on 4 vCPUs (AMD EPYC).", "Our DFT code, r²SCAN single point (8 atoms, 432 k-points): 17 s on 16 vCPUs (AMD EPYC).", "Our DFT code, r²SCAN single point with band energies (8 atoms, 216 k-points, bands at 282 k-points): 35 s on 16 vCPUs (AMD EPYC).", "Our DFT code, r²SCAN single point with band energies, 3 runs (8 atoms): from 13 s (5×5×5 k-mesh, bands at 4 k-points) to 29 s (216 k-points, bands at 15 k-points) on 4 vCPUs (AMD EPYC), summing to 69 s.", "Our DFT code, HSE06 single point with band energies, 2 runs (8 atoms, 75 k-points): 2.3 min (bands at 2 k-points) and 2.4 min (bands at 5 k-points) on 16 vCPUs (AMD EPYC).", "Our DFT code, HSE06 single point (8 atoms, 75 k-points): 1.8 min on 16 vCPUs (AMD EPYC).", "Our DFT code, r²SCAN DFPT permittivity and Born charges with their ground state (8 atoms, 42 k-points): 3.1 min on 16 vCPUs (AMD EPYC).", "Our DFT code, r²SCAN DFPT Γ-point phonons with their ground state (8 atoms, 42 k-points): 14 min on 16 vCPUs (AMD EPYC).", "pydefect, finite-size charge corrections, 12 runs: 2 to 4 s each on 4 vCPUs (Intel Xeon), summing to 30 s.", "Its runs, timed or not, include those on the perfect crystal, and any on an element, but not those behind its hull of competing phases."]}}